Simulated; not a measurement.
{"material": "amorphous Al₅₀Si₅₀ oxide", "family": "silicate glasses and oxynitrides", "design": {"base": "Si", "second": "Al", "second_percent": 50, "third": null, "third_percent": 0, "fourth": null, "fourth_percent": 0, "nitrogen": 0}, "nominal_atomic_percent": {"Al": 18.18, "O": 63.64, "Si": 18.18}, "method": "One cell of this glass, which learned potentials quenched from the melt and DFT then relaxed. One cell's values scatter about the glass's. Springs kept the hot anions from pairing. So fast a quench leaves more disorder than a real glass has, and the composition may really crystallise or unmix. VASP then calculated the cells in r²SCAN+rVV10 at one k-point, without spin. A cell counts as relaxed if no force is over 0.15 eV/Å. A learned potential proposes how the ions follow a strain or a field, and directions in which it slides are pinned. That can leave one cell's modulus a fifth too high. The moduli are Voigt's averages, an upper bound. Neighbours are counted within 1.32 times the cation's usual distance to its three nearest anions, and their means are over the cations. The mean bond length averages each kind of bond's median. The formation energy is from the elements' crystals and molecules, whose runs had their own cutoff and k-meshes, with no correction. The electrons' responses are plain r²SCAN's. The spectrum is of independent electrons on a finer mesh, with the empty bands raised by HSE06's shift. Tauc's line is fitted where α is 30,000 to 200,000 per cm, and no gap is given where it ends well below the cells' lowest transitions. The index is at 633 nm, from ε∞ in a finite field, with that spectrum's dispersion.", "check_against_measurements": {"summary": "Against measurements on dense films and bulk glasses of oxides and oxynitrides, this method's mean error, and its root-mean-square error in a change, were: density 1% low and 5% (45 cases); Young's modulus 18% low and 21% (29 cases); index 1% high and 3% (34 cases); dielectric constant κ 3% low and 37% (76 cases); Tauc gap 13% low and 23% (31 cases, and 1 with no value). Over amorphous materials of all sorts, they were 1% high and 2% for 50 bond lengths, and 1% high and 13% for 53 coordination numbers. No formation energy or thermal conductivity was compared.", "properties": {"density": {"bar": "met", "least_change_taken_as_resolved": "12%"}, "Young's modulus": {"bar": "missed, with an error in a change of 21% (23% among films), against a bar of 11% and 64% for predicting no change", "least_change_taken_as_resolved": "26%"}, "refractive index": {"bar": "missed, with an error in a change of 4.1% among films, against a bar of 3.5% and 19% for predicting no change", "least_change_taken_as_resolved": "7%"}, "dielectric constant κ": {"bar": "missed, with an error in a change of 37% (45% among films), against a bar of 15% and 90% for predicting no change", "least_change_taken_as_resolved": "57%"}, "Tauc gap": {"bar": "missed, with an error in a change of 23%, against a bar of 9% and 39% for predicting no change", "least_change_taken_as_resolved": "26%"}, "mean bond length": {"bar": "missed, with an error in a change of 2.7% among films, against a bar of 2% and 22% for predicting no change", "least_change_taken_as_resolved": "4%"}, "mean coordination number": {"bar": "missed, with an error in a change of 13% (15% among films), against a bar of 10% and 69% for predicting no change", "least_change_taken_as_resolved": "17%"}}}, "atoms_in_the_cell": {"Al": 18, "O": 63, "Si": 18}, "density_g_per_cm3": 2.639, "youngs_modulus_gpa": 80.181, "mean_coordination": 4.222, "mean_bond_length_angstrom": 1.716, "formation_energy_ev_per_atom": -3.047, "static_dielectric_constant": 6.258, "refractive_index": 1.563, "tauc_gap_ev": 6.249, "bulk_modulus_gpa": 58.824, "shear_modulus_gpa": 31.498, "electronic_dielectric_constant": 2.414, "hse06_gap_between_levels_at_gamma_ev": 5.564, "failures": [], "structure_from_the_learned_potential": {"cubic_cell_side_angstrom": 10.941, "positions_angstrom": {"Al": [[3.61, 10.602, 9.748], [4.493, 10.923, 6.508], [5.791, 1.707, 9.252], [7.188, 7.29, 7.914], [7.0, 2.323, 1.797], [8.214, 10.8, 3.341], [2.406, 3.673, 6.576], [9.405, 3.95, 2.636], [6.389, 10.645, 0.197], [9.692, 10.934, 0.376], [5.145, 5.908, 10.481], [4.103, 4.114, 2.337], [5.157, 1.281, 3.354], [2.657, 8.64, 7.952], [8.851, 6.059, 6.283], [7.399, 9.108, 5.414], [2.479, 1.986, 9.273], [1.396, 1.228, 6.159]], "O": [[9.321, 0.038, 2.085], [8.437, 10.648, 5.242], [8.162, 10.489, 10.547], [6.802, 0.813, 2.866], [8.883, 2.15, 5.975], [3.854, 5.602, 9.339], [6.6, 3.324, 5.758], [3.686, 10.197, 7.973], [10.818, 0.451, 6.384], [4.086, 3.541, 6.271], [4.535, 10.031, 0.269], [10.647, 4.122, 0.222], [1.919, 9.432, 3.534], [9.962, 1.613, 10.699], [4.688, 8.331, 2.745], [7.553, 9.124, 3.659], [4.158, 4.648, 0.62], [3.367, 8.245, 6.374], [8.878, 8.076, 1.705], [6.768, 5.582, 10.016], [2.359, 9.148, 9.724], [1.895, 0.509, 10.013], [5.45, 7.198, 4.961], [5.062, 1.296, 5.099], [5.331, 1.391, 7.391], [10.884, 3.203, 3.094], [2.77, 8.222, 1.263], [10.3, 6.71, 0.162], [8.738, 4.731, 5.235], [7.843, 5.595, 7.785], [1.746, 5.745, 0.073], [2.239, 3.489, 9.961], [2.652, 3.336, 2.892], [1.487, 2.817, 5.259], [10.453, 6.456, 6.534], [1.797, 5.18, 6.958], [4.45, 5.58, 3.167], [6.276, 10.832, 9.219], [0.092, 5.482, 8.897], [8.536, 0.144, 7.796], [2.05, 2.126, 7.561], [4.108, 1.405, 9.662], [10.555, 9.988, 10.032], [7.917, 7.632, 6.221], [6.412, 1.517, 0.254], [9.574, 5.654, 2.524], [8.443, 3.262, 1.171], [6.73, 6.855, 2.663], [8.733, 3.723, 9.48], [1.308, 7.625, 7.964], [5.05, 7.442, 0.243], [5.502, 7.384, 7.625], [3.847, 0.231, 3.018], [5.376, 2.852, 2.508], [1.372, 1.05, 3.554], [6.339, 3.305, 8.74], [1.039, 9.991, 1.1], [8.092, 3.031, 3.521], [0.407, 7.666, 2.388], [7.807, 8.664, 8.704], [5.705, 9.534, 6.027], [6.62, 9.303, 1.31], [2.753, 0.143, 5.538]], "Si": [[5.292, 2.529, 6.2], [9.457, 3.098, 10.784], [4.358, 8.558, 1.133], [7.394, 4.491, 9.006], [0.23, 5.511, 10.488], [5.242, 6.927, 3.369], [4.914, 7.982, 6.263], [2.934, 4.835, 10.407], [8.081, 3.295, 5.132], [9.23, 0.636, 6.407], [1.356, 2.702, 3.579], [0.713, 6.206, 7.552], [1.52, 8.781, 2.098], [7.395, 8.267, 2.234], [10.036, 6.955, 1.738], [7.818, 10.221, 8.978], [1.14, 10.037, 10.398], [2.521, 10.885, 3.857]]}}, "structure_relaxed_by_dft": {"cubic_cell_side_angstrom": 10.794, "positions_angstrom": {"Al": [[3.557, 10.434, 9.611], [4.418, 10.658, 6.424], [5.729, 1.616, 9.003], [7.225, 7.001, 7.932], [6.79, 2.357, 1.488], [8.104, 0.256, 3.424], [2.413, 3.69, 6.478], [9.247, 4.111, 2.921], [6.274, 10.613, 0.39], [9.533, 0.004, 0.543], [5.071, 5.967, 10.035], [4.006, 4.104, 2.154], [5.066, 1.264, 3.106], [2.444, 8.511, 7.827], [8.657, 5.848, 5.851], [7.354, 9.038, 5.443], [2.433, 1.975, 9.149], [1.438, 1.242, 6.055]], "O": [[9.284, 0.045, 2.237], [8.335, 10.571, 5.447], [7.982, 10.294, 10.618], [6.576, 0.696, 2.284], [8.928, 2.203, 6.355], [3.737, 5.564, 9.001], [6.603, 3.261, 5.764], [3.531, 10.028, 7.85], [0.0, 0.382, 6.418], [4.056, 3.477, 6.031], [4.483, 9.983, 0.293], [10.486, 4.206, 0.238], [1.915, 9.26, 3.579], [9.74, 1.657, 10.781], [4.66, 8.187, 2.876], [7.391, 9.287, 3.69], [4.095, 4.667, 0.453], [3.314, 7.962, 6.413], [8.76, 8.156, 1.766], [6.72, 5.702, 9.466], [2.246, 8.951, 9.602], [1.84, 0.5, 9.869], [5.326, 6.856, 5.065], [5.174, 1.271, 4.832], [5.247, 1.292, 7.178], [10.689, 3.22, 3.069], [2.898, 8.138, 1.297], [10.031, 6.747, 0.097], [8.579, 4.403, 4.678], [7.859, 5.291, 7.403], [1.67, 5.843, 10.658], [2.132, 3.478, 9.828], [2.585, 3.281, 2.734], [1.471, 2.856, 5.177], [10.304, 6.064, 6.094], [1.816, 5.185, 6.932], [4.445, 5.464, 3.07], [6.202, 10.592, 9.071], [10.673, 5.504, 8.658], [8.596, 0.149, 8.011], [2.073, 2.153, 7.44], [4.051, 1.381, 9.469], [10.349, 9.856, 10.034], [7.837, 7.453, 6.071], [6.36, 1.645, 10.757], [9.419, 5.748, 2.533], [8.278, 3.364, 1.45], [6.771, 6.825, 2.888], [8.482, 3.676, 9.548], [0.973, 7.664, 7.629], [5.015, 7.331, 0.196], [5.532, 7.229, 7.677], [3.719, 0.26, 2.837], [5.307, 2.872, 2.337], [1.298, 1.042, 3.584], [6.2, 3.249, 8.477], [1.127, 9.9, 1.158], [8.066, 2.032, 3.854], [0.487, 7.543, 2.289], [7.856, 8.448, 8.627], [5.607, 9.304, 5.997], [6.322, 9.041, 1.337], [2.819, 0.176, 5.439]], "Si": [[5.246, 2.445, 5.997], [9.292, 3.157, 0.053], [4.522, 8.482, 1.2], [7.313, 4.364, 8.697], [0.125, 5.57, 10.243], [5.212, 6.78, 3.456], [4.869, 7.739, 6.323], [2.843, 4.855, 10.139], [8.054, 2.914, 5.194], [9.22, 0.6, 6.597], [1.315, 2.699, 3.514], [0.576, 6.144, 7.29], [1.624, 8.651, 2.095], [7.299, 8.279, 2.38], [9.885, 7.004, 1.69], [7.748, 9.983, 9.019], [1.1, 9.899, 10.315], [2.481, 10.74, 3.788]]}}, "run_times": ["melt and quench on the learned potential PET-MAD-S 1.6, 6 runs (99 atoms): 3,460 to 7,322 s each on 4 vCPUs (AMD EPYC, Intel Xeon).", "r²SCAN+rVV10 relaxation in VASP, 6 runs (99 atoms): 212 to 810 s each on 16 vCPUs (AMD EPYC, Intel Xeon).", "r²SCAN response to a field in VASP, 4 runs (99 atoms): 563 to 975 s each on 16 vCPUs (AMD EPYC, Intel Xeon).", "r²SCAN+rVV10 force constants in VASP, 4 runs (99 atoms): 363 to 552 s each on 16 vCPUs (AMD EPYC, Intel Xeon).", "r²SCAN+rVV10 elastic constants in VASP, 6 runs (99 atoms): 612 to 950 s each on 16 vCPUs (AMD EPYC, Intel Xeon).", "HSE06 levels in VASP, 4 runs (99 atoms): 80 to 132 s each on 16 vCPUs (AMD EPYC, Intel Xeon).", "r²SCAN optical spectrum in VASP, 4 runs (99 atoms): 340 to 632 s each on 16 vCPUs (AMD EPYC, Intel Xeon)."]}